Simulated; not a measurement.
{"formula": "Li2HfCl6", "space_group": "P-31c", "property": "spin–orbit splittings at the band edges", "method": {"name": "r²SCAN with spin–orbit coupling", "program": "dft", "known_error": "In our tests on 11 semiconductors with no atom heavier than tellurium, r²SCAN's split-off energies were typically 5% under the measured ones (in Carrier and Wei, arXiv:cond-mat/0403409), while its gaps are usually too narrow, and its spin splittings have had only one test against measurement (Sakano et al., arXiv:1205.3005)."}, "notes": ["The bands, and so the gap, were made self-consistent with spin–orbit coupling, with no atom moved.", "The crystal has an inversion, which with time reversal keeps every level twofold, so no band's spins are split.", "The remaining notes are on the crystal's structure and ground state.", "The gap of a halide in r²SCAN+rVV10 is typically 25 to 35% too narrow, by our tests."], "caution": "Some of these results are doubtful; see the notes after them.", "values": {"r²SCAN_gap_without_the_coupling_eV": 4.53, "r²SCAN_gap_with_the_coupling_eV": 4.46, "valence_top_at": "Γ", "conduction_bottom_at": "M", "valence_spin_splitting_meV": 0, "valence_spin_splitting_coefficient_α_eV_Å": 0, "conduction_spin_splitting_meV": 0, "conduction_spin_splitting_coefficient_α_eV_Å": 0}, "structure": {"cell": {"a": 6.286, "c": 11.657}, "sites": [["Li", "2a", 0, 0, 0.25], ["Li", "2c", "1/3", "2/3", 0.25], ["Hf", "2d", "2/3", "1/3", 0.25], ["Cl", "12i", 0.0117, 0.3446, 0.6308]], "relaxed_in": "r²SCAN+rVV10", "starting_structure": "a guess, made by putting other elements into another crystal's structure, and relaxing or resizing it with learned potentials"}, "ground_state": {"method": "r²SCAN+rVV10", "program": "dft", "energy_above_hull_meV_per_atom": 0, "magnetic_order": "none"}, "notes_on_the_results": {"notes": ["Without the coupling, the valence edge at Γ has three levels within 185 meV. With it, the second pair of levels there lies 150 meV lower than the first, and the third 241 meV lower. The closest fit to one threefold level has a split-off energy of 114 meV. That doesn't count as a value, since without the coupling another level lies only 91 meV beyond them, and may be among those pairs.", "Without the coupling, the conduction edge isn't a threefold level that lies clear of the other bands, so it gets no split-off energy.", "The remaining notes are on the crystal's structure and ground state.", "Learned potentials relaxed some other structures of this formula and put them higher, and DFT didn't calculate them, so one may still be lower."]}, "run_times": {"this_property": ["r²SCAN single point, 2 runs (18 atoms): 11 s (32 k-points) and 35 s (144 k-points) on 4 vCPUs (Intel Xeon).", "r²SCAN single point with band energies (18 atoms, 32 k-points, bands at 38 k-points): 14 s on 16 vCPUs (Intel Xeon).", "r²SCAN single point with band energies (18 atoms, 32 k-points, bands at 22 k-points): 16 s on 4 vCPUs (Intel Xeon).", "r²SCAN+SOC single point with band energies (18 atoms, 32 k-points, with a search for the band edges over many further k-points): 14 s on 16 vCPUs (Intel Xeon).", "Together these used 12 vCPU-minutes."]}}